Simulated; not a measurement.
{"formula": "CaUO2(SeO3)2", "space_group": "P-1", "property": "refractive index and optical absorption", "method": {"name": "r²SCAN by independent particles, moved to HSE06's gap, without excitons, local fields, phonons or spin–orbit coupling", "program": "dft", "known_error": "In our tests on 54 crystals with direct gaps over 1.2 eV, it missed the refractive index measured below the gap by 3% on average, while Abbe numbers were about a quarter too high, and absorption near the edge was often only half the measured."}, "notes": ["The onsets share the error of HSE06's gap.", "Coordinates of k are in the reciprocal axes of the conventional cell.", "The remaining notes are on the crystal's structure and ground state.", "Where empty 5f levels set the gap, that in r²SCAN can be far narrower than a hybrid functional's, and we haven't tested it against measurement.", "With spin–orbit coupling a gap in r²SCAN is usually too narrow, so it needn't be nearer the real one than the gap without."], "caution": "Some of these results are doubtful; see the notes after them.", "structure": {"cell": {"a": 5.568, "b": 6.671, "c": 11.058, "alpha": 103.59, "beta": 93.37, "gamma": 110.81}, "sites": [["Ca", "2i", 0.1712, 0.2474, 0.4368], ["U", "2i", 0.3332, 0.7391, 0.8317], ["Se", "2i", 0.1836, 0.1864, 0.8734], ["Se", "2i", 0.2373, 0.7047, 0.3521], ["O", "2i", 0.0527, 0.6503, 0.9055], ["O", "2i", 0.0572, 0.5184, 0.6489], ["O", "2i", 0.1725, 0.9798, 0.7456], ["O", "2i", 0.1779, 0.9031, 0.4558], ["O", "2i", 0.389, 0.4174, 0.8406], ["O", "2i", 0.3905, 0.1781, 0.2503], ["O", "2i", 0.3877, 0.1265, 0.9701], ["O", "2i", 0.4281, 0.6234, 0.4353]], "relaxed_in": "r²SCAN", "starting_structure": "a calculated one from the Materials Project"}, "values": {"refractive_index_at_long_wavelengths": 1.86, "electronic_permittivity": 3.48, "refractive_index_at_589_nm": 1.91, "refractive_index_at_589_nm_by_polarisation": {"at 22° from c": 1.86, "at 22° from a": 1.91, "at 18° from b": 1.95}, "birefringence_at_long_wavelengths": 0.077, "birefringence_at_589_nm": 0.089, "abbe_number": 29, "onset_of_direct_absorption_at_1_per_μm_eV": 3.83, "onset_above_band_gap_eV": 0.13, "onset_of_direct_absorption_at_10_per_μm_eV": 4.45, "direct_absorption_at_589_nm_per_μm": 0, "efficiency_of_an_ideal_solar_cell_0.5_μm_thick_by_direct_absorption_percent": 0.3}, "ground_state": {"method": "r²SCAN", "program": "dft", "energy_above_hull_meV_per_atom": 0, "magnetic_order": "none"}, "notes_on_the_results": {"notes": ["Every transition is moved up by 1.52 eV, which makes the least direct gap 3.72 eV, as in HSE06. That is also its band gap, to within 0.02 eV.", "The transition across r²SCAN's least direct gap, at a point near k = (0.11, 0.33, −0.6), is forbidden or nearly so: its Kane energy 2|p|²/m is under 0.01 eV. No transition at that point up to 3.0 eV higher has a mean Kane energy of 1 eV.", "Some polarisation reaches 1 per μm at 3.76 eV, and at 4.20 eV all of them do, a spread of 0.45 eV. The first polarisation lies at 37° from c and the last at 42° from c, 78° apart. In between, the strongest absorption falls back to 0.74 per μm, at 3.80 eV.", "Up to 11 eV, the mean ε₂, smoothed, has peaks of 1.6 at 5.0 eV, 2.6 at 7.5 eV and 3.9 at 8.9 eV.", "With an empty 5f shell, the real absorption can begin far under HSE06's gap. UO₃'s begins about 1 eV under it (Wei et al., Chem. Sci. 16, 6744, 2025), and uranyl salts absorb from 2.5 eV (Skrodzki et al., Sci. Rep. 8, 11629, 2018), though our HSE06 gives UO₂F₂ a gap of 5.0 eV. If p, d or f levels of uranium form a band edge, spin–orbit coupling mixes them, which can brighten a weak or forbidden transition, though not one that parity forbids, and can shrink the spread between polarisations. r²SCAN misplaces the f levels of uranium, so the transitions from or to them are unreliable.", "Spin–orbit coupling, which is left out, narrows the least direct gap by 0.19 eV, and may move the onsets by as much.", "A uranyl group also absorbs light from about 2.5 eV (Skrodzki et al., 2018, Sci. Rep. 8, 11629), by an excitation within the group, which a band gap leaves out."]}, "run_times": {"this_property": ["HSE06 single point with band energies (24 atoms, 30 k-points, bands at 7 k-points): 4.7 min on 16 vCPUs (AMD EPYC).", "r²SCAN single point with independent-particle optics, 2 runs (24 atoms, 60 k-points): 28 s (1 k-point for the optics, 70 empty bands) and 8.4 min (111 empty bands) on 16 vCPUs (AMD EPYC).", "Together these used 3.6 vCPU-hours."]}}